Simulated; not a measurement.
{"formula": "CdS", "space_group": "P6_3mc", "property": "the phonon spectrum, its stability, and the vibrational entropy and zero-point energy", "method": {"name": "harmonic phonons, starting from the crystal as relaxed in r²SCAN+rVV10", "program": "dft", "settings": {"functional": "PBEsol"}, "run_in": "PBEsol", "as_run": ["The crystal was first relaxed again in that method, from 25.04 to 24.71 Å³ per atom.", "The LO–TO splitting is from Born charges and ε∞ found by perturbation theory with PBEsol."], "by_quantity": ["standard entropy: PBEsol, harmonic, at 298 K, on the crystal relaxed again in that", "heat capacity: PBEsol, harmonic, at constant volume, at 298 K, on the crystal relaxed again in that", "highest phonon at Γ without LO–TO splitting: PBEsol, harmonic, on the crystal relaxed again in that"], "in_general": "Force constants come from frozen waves, after relaxing the crystal again if the functional is another, and the LO–TO splitting from Born charges. Anharmonicity is left out, so a structure that heat keeps stable can have imaginary modes. Soft modes depend strongly on the cell, and therefore on the functional. Nine in ten simple crystals' entropies lie within 6% of measured ones (76 tests; CRC Handbook; Robie and Hemingway, 1995). The DFT code gives the forces and Born charges. Our own scripts find the force constants and frequencies at the calculated wavevectors. phonopy interpolates between them, and the scripts sum over its modes."}, "notes": ["Harmonic phonons with PBEsol, by frozen waves at 8 distinct wavevectors, interpolated by phonopy from a superlattice that is at least 13 Å across. The crystal was first relaxed again in that method, from 25.04 to 24.71 Å³ per atom. The LO–TO splitting is from Born charges and ε∞ found by perturbation theory with PBEsol.", "Dispersion: every mode's frequency in cm⁻¹ along three lines from Γ, in the reciprocal axes of the conventional cell, up to the wave that doubles the primitive cell. A point with * is interpolated. At ζ = 0 the modes have the field of a long wave along that line."], "structure": {"cell": {"a": 4.146, "c": 6.731}, "sites": [["Cd", "2b", "1/3", "2/3", 0], ["S", "2b", "1/3", "2/3", 0.3773]], "relaxed_in": "r²SCAN+rVV10", "starting_structure": "a measured one from the Crystallography Open Database"}, "values": {"has_no_imaginary_phonon_by_PBEsol": true, "lowest_optical_phonon_at_Γ_(negative_if_imaginary)_by_PBEsol_in_cm⁻¹": 42, "highest_phonon_at_Γ_without_the_LO_shift_by_PBEsol_in_cm⁻¹": 295, "lowest_phonon_among_the_waves_that_double_the_cell_(negative_if_imaginary)_by_PBEsol_in_cm⁻¹": 34, "most_imaginary_phonon_(negative_or_0_if_there_is_none)_by_PBEsol_in_cm⁻¹": 0, "top_of_the_phonon_spectrum_by_PBEsol_in_cm⁻¹": 297, "mean_phonon_frequency_by_PBEsol_in_cm⁻¹": 173, "ratio_of_the_lowest_phonon_gap's_upper_edge_to_its_lower_(1_if_there_is_no_gap)_by_PBEsol": 1.62, "zero-point_energy_by_PBEsol_in_meV_per_atom": 32.2, "vibrational_entropy_at_298_K_by_PBEsol_in_J/(K·mol_of_atoms)": 36.4, "harmonic_heat_capacity_at_298_K_by_PBEsol_in_J/(K·mol_of_atoms)": 23.1}, "notes_on_the_results": {"notes": ["Structure in PBEsol: {\"group\": \"P6_3mc\", \"cell\": {\"a\": 4.125, \"c\": 6.707}, \"sites\": [[\"Cd\", \"2b\", \"1/3\", \"2/3\", 0], [\"S\", \"2b\", \"1/3\", \"2/3\", 0.3768]]} Neighbours: Cd has 4 S (3 at 2.52 and 1 at 2.53 Å) [CdS₄ tetrahedron]. S has 4 Cd (3 at 2.52 and 1 at 2.53 Å).", "Stability: no mode is imaginary at the wavevectors that were calculated, and the interpolation finds none between them, though it can miss a weak instability to a uniform strain.", "At Γ the optical modes are at 42 (×2), 133, 228, 236 (×2), 249 (×2) and 295 cm⁻¹. That is without the field of a longitudinal wave, which raises no mode above the highest. The whole spectrum's top is 297 cm⁻¹.", "On the zone's boundary, where a wave doubles the cell, the lowest mode at each point is 34 cm⁻¹ at A, 41 cm⁻¹ at M and 49 cm⁻¹ at L. The softest has 81% of its kinetic energy on Cd and 19% on S, and moves the atoms mostly perpendicular to c.", "Branches, with each element's share of their kinetic energy: 6 from 0 to 141 cm⁻¹ (89% Cd, 11% S); 6 from 228 to 297 cm⁻¹ (89% S, 11% Cd). The gap between them is 87 cm⁻¹ wide, and the frequency of its upper edge is 1.62 times that of its lower edge.", "The mean frequency is 173 cm⁻¹. By element it is 99 for Cd and 248 for S. At 298 K the root-mean-square displacement along one axis, averaged over all directions, is 0.133 Å for Cd and 0.119 Å for S.", "The zero-point energy is 32.2 meV per atom, and the vibrational free energy, with it, is −29 meV per atom at 298 K, −172 at 600 K and −421 at 1000 K. At 298 K the entropy is 36.4 and the heat capacity at constant volume 23.1 J/(K·mol of atoms), which is 93% of 3R. These leave out anharmonicity and thermal expansion.", "Along (ζ, 0, 0), ζ = 0: 0 (×3), 42 (×2), 133, 228, 236, 249 (×2), 290, 295; ζ = 1/8*: 19, 20, 45, 48, 58, 130, 232, 239, 253, 258, 290, 294; ζ = 1/4: 33, 38, 51, 71, 88, 130, 240, 245, 262, 272, 289, 294; ζ = 3/8*: 39, 53, 54, 72, 115, 136, 251, 251, 270, 276, 286, 296; ζ = 1/2: 41, 54, 60, 69, 126, 138, 253, 257, 272, 274, 285, 296.", "Along (ζ, ζ, 0), ζ = 0: as above; ζ = 1/6*: 43, 46, 60, 71, 94, 131, 243, 253, 266, 273, 290, 291; ζ = 1/4: 57, 59, 68, 71, 118, 133, 256, 265, 274, 275, 286, 295; ζ = 1/3*: 65, 66 (×2), 71, 129 (×2), 266 (×2), 276, 279 (×2), 297; ζ = 1/2: 41, 54, 60, 69, 126, 138, 253, 257, 272, 274, 285, 296.", "Along (0, 0, ζ), ζ = 0: 0 (×3), 42 (×2), 133, 236 (×2), 249 (×2), 287, 295; ζ = 1/8*: 11 (×2), 28, 42 (×2), 131, 237 (×2), 249 (×2), 288, 295; ζ = 1/4*: 20 (×2), 41 (×2), 54, 124, 238 (×2), 247 (×2), 288, 294; ζ = 3/8*: 28 (×2), 38 (×2), 77, 113, 240 (×2), 245 (×2), 289, 292; ζ = 1/2: 34 (×4), 97 (×2), 243 (×4), 291 (×2)."]}, "run_times": {"this_calculation": ["PBEsol single point, 17 runs: from 2 s (4 atoms, 144 k-points) to 23 s (8 atoms, 192 k-points) on 4 vCPUs (Intel Xeon), summing to 4.3 min.", "PBEsol single point, 14 runs (16 atoms, 96 k-points): 12 to 28 s each on 16 vCPUs (Intel Xeon), summing to 4.0 min.", "PBEsol relaxation (4 atoms, 144 k-points, 4 steps): 5 s on 4 vCPUs (Intel Xeon).", "PBEsol single point with band energies, 2 runs (4 atoms, 144 k-points): 2 s (bands at 3 k-points) and 7 s (bands at 64 k-points) on 4 vCPUs (Intel Xeon).", "PBEsol DFPT permittivity and Born charges with their ground state (4 atoms, 320 k-points, 1,568-point k-mesh for the field's response in a reduced basis): 86 s on 4 vCPUs (Intel Xeon).", "phonopy, phonon spectrum and thermal properties from given force constants (4 atoms): 2 s on 4 vCPUs (AMD EPYC).", "phonopy, phonon dispersion from given force constants (4 atoms): 1 s on 4 vCPUs (AMD EPYC).", "Together these used 88 vCPU-minutes."]}}